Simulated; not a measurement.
{"formula": "RbLuZnS3", "space_group": "Cmcm", "property": "spin–orbit splittings at the band edges", "method": {"name": "r²SCAN with spin–orbit coupling", "program": "dft", "known_error": "In our tests on 11 semiconductors with no atom heavier than tellurium, r²SCAN's split-off energies were typically 5% under the measured ones (in Carrier and Wei, arXiv:cond-mat/0403409), while its gaps are usually too narrow, and its spin splittings have had only one test against measurement (Sakano et al., arXiv:1205.3005)."}, "notes": ["The bands, and so the gap, were made self-consistent with spin–orbit coupling, with no atom moved.", "The crystal has an inversion, which with time reversal keeps every level twofold, so no band's spins are split.", "Coordinates of k are in the reciprocal axes of the conventional cell.", "The remaining notes are on the crystal's structure and ground state.", "The gap in r²SCAN+rVV10 is typically 20 to 30% too narrow, by our tests."], "caution": "Some of these results are doubtful; see the notes after them.", "values": {"r²SCAN_gap_without_the_coupling_eV": 3.07, "r²SCAN_gap_with_the_coupling_eV": 3.05, "valence_top_at": "Γ", "conduction_bottom_at": "zone-boundary point k = (0, 1, 0)", "valence_spin_splitting_meV": 0, "valence_spin_splitting_coefficient_α_eV_Å": 0, "conduction_spin_splitting_meV": 0, "conduction_spin_splitting_coefficient_α_eV_Å": 0}, "structure": {"cell": {"a": 3.905, "b": 14.523, "c": 10.3}, "sites": [["Rb", "4c", 0, 0.2591, 0.25], ["Lu", "4a", 0, 0, 0], ["Zn", "4c", 0, 0.5407, 0.25], ["S", "4c", 0, 0.9443, 0.25], ["S", "8f", 0, 0.3799, 0.5578]], "relaxed_in": "r²SCAN+rVV10", "starting_structure": "a calculated one from the Open Quantum Materials Database"}, "ground_state": {"method": "r²SCAN+rVV10", "program": "dft", "energy_above_hull_meV_per_atom": 2, "magnetic_order": "none"}, "notes_on_the_results": {"notes": ["Without the coupling, the valence edge at Γ has three levels within 183 meV. With it, the second pair of levels there lies 135 meV lower than the first, and the third 221 meV lower. The closest fit to one threefold level has a split-off energy of 97 meV. That doesn't count as a value, since without the coupling another level lies only 66 meV beyond them, and may be among those pairs.", "Without the coupling, the conduction edge isn't a threefold level that lies clear of the other bands, so it gets no split-off energy."]}, "run_times": {"this_property": ["r²SCAN single point, 2 runs (12 atoms): 15 s (48 k-points) and 23 s (144 k-points) on 4 vCPUs (Intel Xeon).", "r²SCAN single point with band energies (12 atoms, 48 k-points, bands at 66 k-points): 7 s on 16 vCPUs (AMD EPYC).", "r²SCAN single point with band energies (12 atoms, 48 k-points, bands at 16 k-points): 18 s on 4 vCPUs (Intel Xeon).", "r²SCAN+SOC single point with band energies (12 atoms, 48 k-points, with a search for the band edges over many further k-points): 9 s on 16 vCPUs (AMD EPYC).", "Together these used 8.0 vCPU-minutes."]}}